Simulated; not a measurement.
{"formula": "Tl2CaP2O6", "space_group": "R-3m", "property": "band gap", "method": {"name": "HSE06, without phonons or spin–orbit coupling, but for the values that name the coupling", "program": "dft", "known_error": "In our tests on 56 compounds of Tl, Pb or Bi, HSE06 without spin–orbit coupling missed the measured gap by 0.5 eV on average, and was usually too wide."}, "notes": ["The change that spin–orbit coupling makes to the gap is from HSE06 made self-consistent with it.", "In our tests on 16 gaps under 4 eV, HSE06 with the coupling was 0.2 eV narrower than measured on average, and it can be 1 eV narrower in an ionic crystal.", "Coordinates of k are in the reciprocal axes of the conventional cell."], "structure": {"cell": {"a": 5.879, "c": 17.119}, "sites": [["Tl", "6c", 0, 0, 0.2269], ["Ca", "3a", 0, 0, 0], ["P", "6c", 0, 0, 0.4361], ["O", "18h", 0.1445, 0.8555, 0.5892]], "relaxed_in": "r²SCAN", "starting_structure": "a calculated one from the Alexandria database"}, "values": {"band_gap_eV": 4.68, "gap_type": "indirect", "valence_top_at": "zone-boundary point k = (0, 0, 1.5)", "conduction_bottom_at": "zone-boundary point k = (0, 0.5, 1)", "least_direct_gap_eV": 5.06, "least_direct_gap_at": "zone-boundary point k = (0, 0, 1.5)", "band_gap_with_spin_orbit_eV": 4.44, "least_direct_gap_with_spin_orbit_eV": 4.68}, "ground_state": {"method": "r²SCAN", "program": "dft", "energy_above_hull_meV_per_atom": 29, "band_gap_eV": 3.91, "band_gap_with_spin_orbit_eV": 3.65, "magnetic_order": "none"}, "run_times": {"this_property": ["HSE06 single point with band energies, 2 runs (11 atoms, bands at 2 k-points): 8 s (25 k-points) and 15 s (50 k-points) on 16 vCPUs (Intel Xeon).", "HSE06+SOC single point with band energies (11 atoms, 25 k-points, bands at 2 k-points): 62 s on 16 vCPUs (Intel Xeon).", "Together these used 23 vCPU-minutes."]}}